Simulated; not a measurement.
{"formula": "Nb2O2F3", "space_group": "C2/c", "property": "a calculation that gave no result", "of": {"calculation": "a fit to the energies of spin orders", "settings": {"transition": "Néel"}}, "method": {"name": "a fit to the energies of spin orders, for the crystal as relaxed in r²SCAN", "program": "The DFT code for the ground state"}, "notes": ["The remaining notes are on the crystal's structure and ground state.", "r²SCAN can choose the wrong magnetic order, or give one to a crystal that really has none."], "caution": "The crystal's structure or ground state is in some doubt; see the notes after the results.", "structure": {"cell": {"a": 12.984, "b": 5.188, "c": 5.721, "beta": 110.3}, "sites": [["Nb", "8f", 0.1599, 0.2453, 0.3134], ["O", "8f", 0.2007, 0.0411, 0.6403], ["F", "4e", 0, 0.1087, 0.25], ["F", "8f", 0.103, 0.4498, 0.9705]], "relaxed_in": "r²SCAN", "starting_structure": "a measured one from the Crystallography Open Database"}, "ground_state": {"method": "r²SCAN", "program": "dft", "energy_above_hull_meV_per_atom": 0, "magnetic_order": "antiferromagnetic", "kind_of_order_is_decided_in_this_method": false}, "notes_on_the_results": {"notes": ["The calculation in r²SCAN gave no ordering temperature. The couplings were to be fitted to the energies of collinear orders. 14 runs were made, in cells of up to 28 atoms, of which 7 are left out, for moments that changed their sizes or directions. The k-meshes have 50 to 100 points. That leaves too few to fix the couplings, so there are no values. Spins that turn over or change size with their order don't follow a Heisenberg model.", "The remaining notes are on the crystal's structure and ground state.", "The magnetic order is undecided, since the lowest states are too close to rank with confidence.", "The gap depends on the order: in r²SCAN and on the same k-points, another state, with a net moment of 1.0 μB per formula unit, has a gap that is 0.07 eV narrower.", "In r²SCAN, a gap as narrow as this crystal's is often half the real one, or less."]}, "run_times": {"this_calculation": ["r²SCAN single point, 13 runs (spin-polarised): from 13 s to 65 s (both of those: 28 atoms, 60 k-points) on 16 vCPUs, summing to 9.1 min.", "r²SCAN single point, 5 runs (14 atoms, 100 k-points, spin-polarised): 39 to 68 s each on 4 vCPUs, summing to 4.7 min.", "Together these used 2.7 vCPU-hours."]}}